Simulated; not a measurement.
{"material": "amorphous Hf₀.₅La₀.₅O₁.₂₇N₀.₃₂ on In₂AsP", "family": "amorphous insulators on silicon, germanium and other cubic channels", "design": {"channel": "In2AsP", "host": "La", "guest": "Hf", "share": 0.5, "nitrogen": 0.2}, "what": "one cell of amorphous Hf₀.₅La₀.₅O₁.₂₇N₀.₃₂", "formula": "Hf19La19N13O47", "method": "Quenched from the melt with the learned potential PET-MAD, which also gave the vibrations, and relaxed with its cell in r²SCAN (our DFT code). The gap with vibrations is from one snapshot, so its difference from the gap at rest is noisy. A gap is at Γ. It passes over one filled level for every 20 anions, and up to as many empty ones that are spread over fewer than ten atoms. The optical permittivity is from r²SCAN in VASP.", "check_against_measurements": {"summary": "This method failed its check, against internal photoemission from one group on 12 channels and photoemission from seven groups on silicon. Between channels, a change in the insulator's conduction edge over the channel's valence edge was 0.68 eV off (root mean square), where 0.5 was allowed and predicting no change gives 0.70. A change of insulator was 0.69 eV off for electrons, against 0.64, and 0.87 for holes, against 0.92. Without silica, both were about twice as far off as predicting no change. Against internal photoemission, the conduction edges of insulators other than silica lay 0.5 eV too low on silicon, on average, and 0.5 eV too high on germanium. Barriers for holes were 0.7 eV too high on average, and Al₂O₃'s and HfO₂'s on silicon 0.9 to 2.3 eV too high. Nine of the alloy channels weren't compared, SiGe among them. The channel's gap, which the barrier for electrons subtracts, is unchecked, as are the density, the permittivity and the bonds.", "properties": {}}, "caveats": ["By our own rule, a cell is partly crystallised if its cations' strongest Bragg peak is over half a perfect crystal's. Glassy ones have 0.15 to 0.4 of it, and some lie between.", "The hybrid's gaps of these glasses can miss those of real films by about 2 eV either way. Silica's is 9.9 eV against a measured 8.9 (Afanas'ev and Stesmans, 2000)."], "quench_ps": 13.8, "partly_crystallised": false, "density_g_cm3": 7.249, "optical_permittivity_zz": 4.442, "gap_ev": {"r2scan": 3.345, "hse06": 4.131, "dielectric_dependent_pbe0": 4.672, "dielectric_dependent_pbe0_with_vibrations": 4.729}, "cations": {"Hf": {"anions_around": 5.421, "median_bond_angstrom": 2.092}, "La": {"anions_around": 6.211, "median_bond_angstrom": 2.471}}, "largest_force_left_ev_angstrom": 0.044, "structure_from_learned_potential": {"lattice_angstrom": [[11.67, 0.0, 0.0], [0.0, 11.67, 0.0], [0.0, 0.0, 11.67]], "sites_fractional": [["Hf", 0.6865, 0.4523, 0.3517], ["O", 0.0237, 0.1135, 0.7121], ["N", 0.6125, 0.2524, 0.0334], ["La", 0.0272, 0.301, 0.1528], ["Hf", 0.7032, 0.3299, 0.6106], ["La", 0.4639, 0.4932, 0.5923], ["La", 0.1157, 0.7061, 0.9892], ["Hf", 0.7301, 0.6759, 0.5034], ["O", 0.8538, 0.0682, 0.4702], ["N", 0.3969, 0.3683, 0.9355], ["O", 0.4203, 0.1672, 0.2171], ["La", 0.4532, 0.8165, 0.6109], ["N", 0.7055, 0.0147, 0.0491], ["O", 0.5808, 0.4039, 0.2291], ["N", 0.9022, 0.6843, 0.5543], ["La", 0.6844, 0.8699, 0.2358], ["Hf", 0.0797, 0.1464, 0.8789], ["O", 0.1186, 0.6688, 0.1893], ["Hf", 0.2394, 0.3889, 0.8642], ["La", 0.2154, 0.4469, 0.3937], ["N", 0.7272, 0.8363, 0.4381], ["O", 0.8097, 0.4345, 0.2314], ["O", 0.2112, 0.3519, 0.2149], ["O", 0.7664, 0.4827, 0.5133], ["La", 0.5221, 0.1661, 0.4318], ["Hf", 0.0806, 0.753, 0.5463], ["O", 0.4342, 0.9374, 0.7585], ["O", 0.137, 0.3335, 0.5451], ["La", 0.4614, 0.5875, 0.9322], ["Hf", 0.3462, 0.0707, 0.8202], ["Hf", 0.2774, 0.9792, 0.457], ["O", 0.3952, 0.5709, 0.121], ["La", 0.5966, 0.9357, 0.8874], ["O", 0.8678, 0.1705, 0.1312], ["Hf", 0.5537, 0.0952, 0.1234], ["Hf", 0.1318, 0.9708, 0.6802], ["O", 0.148, 0.8799, 0.1037], ["Hf", 0.9493, 0.4546, 0.8961], ["O", 0.3104, 0.7911, 0.3264], ["N", 0.2283, 0.8557, 0.565], ["Hf", 0.7003, 0.395, 0.0891], ["O", 0.1924, 0.9947, 0.3067], ["O", 0.5807, 0.7477, 0.9332], ["O", 0.8353, 0.3443, 0.9752], ["O", 0.0206, 0.4853, 0.3764], ["La", 0.9397, 0.6083, 0.2498], ["La", 0.2753, 0.0443, 0.1192], ["O", 0.0309, 0.7908, 0.379], ["O", 0.0797, 0.3262, 0.9401], ["N", 0.9852, 0.9065, 0.6007], ["O", 0.3935, 0.55, 0.4128], ["O", 0.152, 0.5929, 0.5525], ["La", 0.4515, 0.6642, 0.2724], ["O", 0.9784, 0.5461, 0.034], ["La", 0.9659, 0.4809, 0.5752], ["Hf", 0.2804, 0.2643, 0.6263], ["N", 0.4369, 0.0934, 0.9641], ["N", 0.6361, 0.5223, 0.0073], ["O", 0.5008, 0.9358, 0.1656], ["O", 0.9673, 0.2235, 0.329], ["N", 0.1822, 0.0004, 0.8512], ["O", 0.599, 0.3565, 0.4689], ["O", 0.7458, 0.9013, 0.758], ["O", 0.9115, 0.0939, 0.9035], ["O", 0.1016, 0.7336, 0.7354], ["La", 0.9468, 0.9641, 0.0685], ["O", 0.4438, 0.9817, 0.4756], ["Hf", 0.2138, 0.5939, 0.7179], ["Hf", 0.8317, 0.1185, 0.294], ["O", 0.5949, 0.3752, 0.7363], ["Hf", 0.5268, 0.2651, 0.8648], ["N", 0.2163, 0.0944, 0.5747], ["Hf", 0.7674, 0.1646, 0.9788], ["O", 0.6546, 0.6174, 0.3513], ["O", 0.8702, 0.2969, 0.6319], ["O", 0.8529, 0.5724, 0.8193], ["La", 0.0234, 0.1796, 0.5124], ["O", 0.7996, 0.7283, 0.1636], ["O", 0.3733, 0.6556, 0.6985], ["La", 0.8936, 0.7686, 0.7488], ["O", 0.6646, 0.1704, 0.5794], ["O", 0.5947, 0.6676, 0.6035], ["O", 0.3734, 0.3054, 0.492], ["N", 0.2969, 0.4293, 0.7016], ["La", 0.401, 0.3603, 0.1406], ["O", 0.2223, 0.2225, 0.8013], ["N", 0.8776, 0.9563, 0.2664], ["Hf", 0.8873, 0.8982, 0.4407], ["O", 0.6767, 0.151, 0.8283], ["O", 0.1008, 0.1235, 0.0584], ["Hf", 0.1596, 0.8188, 0.2649], ["O", 0.4275, 0.1967, 0.7286], ["O", 0.0706, 0.4806, 0.7693], ["La", 0.7581, 0.6733, 0.9807], ["O", 0.947, 0.7985, 0.9499], ["O", 0.6562, 0.1142, 0.281], ["La", 0.8138, 0.0725, 0.6902], ["O", 0.2404, 0.5702, 0.8959]]}, "structure_after_r2scan": {"lattice_angstrom": [[11.466, 0.104, -0.086], [0.104, 12.258, 0.069], [-0.086, 0.069, 11.353]], "sites_fractional": [["Hf", 0.6953, 0.4478, 0.3661], ["O", 0.01, 0.1156, 0.7091], ["N", 0.6138, 0.2513, 0.0328], ["La", 0.0172, 0.2988, 0.1586], ["Hf", 0.6973, 0.2966, 0.6542], ["La", 0.4817, 0.4981, 0.5951], ["La", 0.1182, 0.6909, 0.9946], ["Hf", 0.728, 0.6805, 0.4931], ["O", 0.8671, 0.054, 0.4725], ["N", 0.3871, 0.3623, 0.9453], ["O", 0.4145, 0.1617, 0.2091], ["La", 0.4446, 0.8186, 0.5988], ["N", 0.7047, 0.0242, 0.0357], ["O", 0.5823, 0.3912, 0.2442], ["N", 0.9046, 0.7002, 0.5421], ["La", 0.6786, 0.8747, 0.2255], ["Hf", 0.0823, 0.1522, 0.8798], ["O", 0.1208, 0.6662, 0.2026], ["Hf", 0.2301, 0.3867, 0.8597], ["La", 0.2114, 0.462, 0.3948], ["N", 0.7222, 0.8372, 0.4251], ["O", 0.814, 0.4287, 0.2384], ["O", 0.1971, 0.3614, 0.2208], ["O", 0.7688, 0.5114, 0.514], ["La", 0.5248, 0.1738, 0.4348], ["Hf", 0.0863, 0.761, 0.5569], ["O", 0.441, 0.9412, 0.7491], ["O", 0.1326, 0.3483, 0.5446], ["La", 0.4616, 0.5671, 0.9294], ["Hf", 0.3546, 0.0774, 0.7937], ["Hf", 0.2717, 0.0013, 0.4534], ["O", 0.3881, 0.5513, 0.1178], ["La", 0.5762, 0.9155, 0.91], ["O", 0.8702, 0.1616, 0.1314], ["Hf", 0.5546, 0.1045, 0.1151], ["Hf", 0.1236, 0.9883, 0.675], ["O", 0.1613, 0.8621, 0.0959], ["Hf", 0.9444, 0.4519, 0.8984], ["O", 0.333, 0.7754, 0.3215], ["N", 0.2253, 0.8774, 0.5612], ["Hf", 0.6995, 0.3874, 0.0987], ["O", 0.2035, 0.9807, 0.292], ["O", 0.5662, 0.7348, 0.9653], ["O", 0.8407, 0.3409, 0.9882], ["O", 0.0098, 0.4911, 0.3841], ["La", 0.9355, 0.6118, 0.2558], ["La", 0.2835, 0.0265, 0.1], ["O", 0.0432, 0.8036, 0.3824], ["O", 0.0761, 0.3226, 0.9404], ["N", 0.9784, 0.8993, 0.6221], ["O", 0.4041, 0.5403, 0.4101], ["O", 0.1566, 0.6064, 0.5476], ["La", 0.4644, 0.6439, 0.2609], ["O", 0.9719, 0.5435, 0.036], ["La", 0.9592, 0.5007, 0.5864], ["Hf", 0.2814, 0.2757, 0.6145], ["N", 0.4446, 0.1054, 0.9411], ["N", 0.6428, 0.5142, 0.0151], ["O", 0.4908, 0.9487, 0.1236], ["O", 0.9522, 0.2216, 0.334], ["N", 0.1903, 0.0164, 0.8433], ["O", 0.6191, 0.3531, 0.4963], ["O", 0.7371, 0.8905, 0.7795], ["O", 0.9155, 0.0883, 0.9038], ["O", 0.1029, 0.7178, 0.7416], ["La", 0.9518, 0.958, 0.063], ["O", 0.4395, 0.9984, 0.4748], ["Hf", 0.2231, 0.5901, 0.7173], ["Hf", 0.8308, 0.107, 0.296], ["O", 0.5796, 0.384, 0.7512], ["Hf", 0.5138, 0.2664, 0.8731], ["N", 0.2051, 0.1123, 0.5679], ["Hf", 0.7738, 0.1665, 0.9744], ["O", 0.6606, 0.6075, 0.3412], ["O", 0.8658, 0.3217, 0.6436], ["O", 0.8534, 0.5663, 0.8101], ["La", 0.003, 0.212, 0.5261], ["O", 0.7924, 0.7324, 0.1618], ["O", 0.3777, 0.6573, 0.7026], ["La", 0.8907, 0.7648, 0.7551], ["O", 0.675, 0.1543, 0.5765], ["O", 0.5922, 0.6788, 0.5961], ["O", 0.371, 0.3062, 0.4726], ["N", 0.3034, 0.4322, 0.6959], ["La", 0.3895, 0.3539, 0.1562], ["O", 0.2203, 0.2313, 0.7917], ["N", 0.8739, 0.9517, 0.2612], ["Hf", 0.888, 0.8902, 0.4387], ["O", 0.7, 0.1932, 0.8065], ["O", 0.1069, 0.1211, 0.0558], ["Hf", 0.1769, 0.8121, 0.2666], ["O", 0.4322, 0.2034, 0.708], ["O", 0.075, 0.4777, 0.7779], ["La", 0.7536, 0.6621, 0.9832], ["O", 0.9494, 0.7916, 0.9547], ["O", 0.6537, 0.1069, 0.279], ["La", 0.8102, 0.0442, 0.692], ["O", 0.2455, 0.562, 0.898]]}, "run_times": ["r²SCAN and HSE06 on the channel's crystal in our DFT code (8 atoms): 118 s on 16 vCPUs (AMD EPYC).", "melt, quench and vibrations of the glass with PET-MAD, 6 runs (98 atoms): 749 to 2,158 s each on 4 vCPUs (AMD EPYC, Intel Xeon).", "r²SCAN relaxation of the glass in our DFT code, 6 runs (98 atoms): 384 to 1,051 s each on 16 vCPUs (AMD EPYC, Intel Xeon).", "levels of the glass in our DFT code, once with HSE06 and twice with dielectric-dependent PBE0, 6 runs (98 atoms): 467 to 2,624 s each on 16 vCPUs (AMD EPYC, Intel Xeon).", "melt and quench of the insulator on the channel with PET-MAD, 10 runs (239 atoms): 798 to 1,563 s each on 16 vCPUs (AMD EPYC, Intel Xeon).", "r²SCAN relaxation of the stack in our DFT code, 10 runs (239 atoms): 393 to 799 s each on 16 vCPUs (AMD EPYC, Intel Xeon)."]}